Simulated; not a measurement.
{"material": "amorphous AlNdO₃ on GaN", "family": "amorphous insulators on GaN and silicon carbide", "design": {"channel": "GaN", "host": "Al", "guest": "Nd", "share": 0.5, "nitrogen": 0}, "what": "one periodic stack of amorphous AlNdO₃ and GaN(0001), with two interfaces", "formula": "Al22Ga120Nd22H18N120O75", "method": "Quenched from the melt with the learned potential PET-MAD, and partly relaxed in r²SCAN (our DFT code) with the channel's inner planes held. The barriers use this stack's line-up, HSE06 edges for the channel, and dielectric-dependent PBE0 edges for the vibrating glass. The channel is two mirrored halves, whose backs are capped with hydrogen and face each other across a gap.", "check_against_measurements": {"summary": "Barriers for holes were compared with 18 photoemission values from three groups, mostly of simple oxides on GaN. A change of insulator within one group's values was 0.63 eV off, against 1.03 eV for predicting no change, but among the metal oxides alone it was hardly better than predicting no change. Barriers for electrons failed the same check (1.6 eV off, no better than no change), and oxynitrides, the interface's own dipole and the other properties are unchecked.", "properties": {"barrier for holes": {"bar": "missed, with an error in a change of 0.63 eV, where 0.5 was allowed and predicting no change gives 1.03", "least_change_taken_as_resolved": "0.65 eV"}}, "failed": {"barrier for electrons": "an error in a change of 1.63 eV, against a bar of 0.50 and 1.60 for predicting no change"}}, "known_limit": "Against 12 measured cases on GaN and SiC, ten of this method's conduction edges were within about 0.8 eV, as often high as low. MgO's was about 3 eV too low, and that of an oxide of Al and Ti 1.5 eV too high. So a change in the barrier for electrons between insulators was no better than predicting none. Where our DFT code holds a lanthanide's 4f shell in the core, it uses pslibrary's PAW files with an added f projector. That projector was set by agreement with VASP, so a repeat in VASP isn't wholly independent.", "caveats": ["The learned potential treated Nd as La. DFT has Nd with its 4f shell in the core, so the edges leave out any 4f levels.", "By our own rule, a cell is partly crystallised if its cations' strongest Bragg peak is over half a perfect crystal's. Glassy ones have 0.15 to 0.4 of it, and some lie between.", "The hybrid's gaps of these glasses can miss those of real films by about 2 eV either way. Silica's is 9.9 eV against a measured 8.9 (Afanas'ev and Stesmans, 2000), and MgO's barriers on GaN are 2.3 eV for holes and 0.1 for electrons, against a measured 1.2 and 2.8 (Supardan and colleagues, 2019)."], "against_photoemission": "This very pair wasn't compared. In the check's Al₂O₃ on GaN, the insulator's conduction edge over the channel's valence edge is 0.13 eV above the median of 3 series of measurements (whose values span 0.8 eV), and the barrier for holes is within 0.1 eV of the median of 2 series of measurements (whose values span 0.8 eV). In the check's Al₀.₆₄Ti₀.₃₆O₁.₆₈ on GaN, the insulator's conduction edge over the channel's valence edge is 1.55 eV above one group's measured value, and the barrier for holes is 0.66 eV above one group's measured value. This design may miss by another amount.", "quench_ps": 13.8, "partly_crystallised": false, "strongest_bragg_peak_of_the_cations": 0.19, "barriers_ev": {"electrons": 2.696, "holes": 0.236}, "r2scan_gap_at_one_k_point_ev": 0.796, "largest_force_left_ev_angstrom": 0.366, "structure_from_learned_potential": {"lattice_angstrom": [[9.567, 5.524, 0.0], [-9.567, 5.524, 0.0], [0.0, 0.0, 47.351]], "sites_fractional": [["Ga", 0.0019, 0.5003, 0.5935], ["Ga", 0.1672, 0.8336, 0.5904], ["Ga", 0.0001, 0.9989, 0.5907], ["Ga", 0.1621, 0.3327, 0.5944], ["Ga", 0.3361, 0.6725, 0.5931], ["Ga", 0.3319, 0.1671, 0.5924], ["Ga", 0.4978, 0.5113, 0.5917], ["Ga", 0.6687, 0.8366, 0.5906], ["Ga", 0.4992, 0.0033, 0.5932], ["Ga", 0.6724, 0.3349, 0.5808], ["Ga", 0.8291, 0.6626, 0.5943], ["Ga", 0.8349, 0.1652, 0.5927], ["N", 0.1678, 0.6649, 0.5787], ["N", 0.3336, 0.004, 0.5781], ["N", 0.1664, 0.1685, 0.5787], ["N", 0.3274, 0.5006, 0.5798], ["N", 0.5022, 0.8377, 0.5786], ["N", 0.5034, 0.3397, 0.5801], ["N", 0.6685, 0.6694, 0.5783], ["N", 0.8347, 0.0007, 0.5779], ["N", 0.668, 0.1649, 0.5785], ["N", 0.8386, 0.5035, 0.5776], ["N", 0.996, 0.8291, 0.5795], ["N", 0.998, 0.3327, 0.5793], ["Ga", 0.1673, 0.666, 0.5377], ["Ga", 0.3334, 0.0005, 0.5374], ["Ga", 0.1662, 0.1673, 0.5377], ["Ga", 0.3313, 0.5, 0.538], ["Ga", 0.4998, 0.8333, 0.5376], ["Ga", 0.4969, 0.3339, 0.5368], ["Ga", 0.6677, 0.6672, 0.5374], ["Ga", 0.8336, 0.9999, 0.5371], ["Ga", 0.6667, 0.1625, 0.5364], ["Ga", 0.838, 0.5044, 0.5363], ["Ga", 0.9993, 0.8327, 0.5378], ["Ga", 0.0002, 0.3334, 0.5381], ["N", 0.0, 0.5, 0.5242], ["N", 0.1667, 0.8333, 0.5242], ["N", 0.0, 0.0, 0.5242], ["N", 0.1667, 0.3333, 0.5242], ["N", 0.3333, 0.6667, 0.5242], ["N", 0.3333, 0.1667, 0.5242], ["N", 0.5, 0.5, 0.5242], ["N", 0.6667, 0.8333, 0.5242], ["N", 0.5, 0.0, 0.5242], ["N", 0.6667, 0.3333, 0.5242], ["N", 0.8333, 0.6667, 0.5242], ["N", 0.8333, 0.1667, 0.5242], ["Ga", 0.0, 0.5, 0.4828], ["Ga", 0.1667, 0.8333, 0.4828], ["Ga", 0.0, 0.0, 0.4828], ["Ga", 0.1667, 0.3333, 0.4828], ["Ga", 0.3333, 0.6667, 0.4828], ["Ga", 0.3333, 0.1667, 0.4828], ["Ga", 0.5, 0.5, 0.4828], ["Ga", 0.6667, 0.8333, 0.4828], ["Ga", 0.5, 0.0, 0.4828], ["Ga", 0.6667, 0.3333, 0.4828], ["Ga", 0.8333, 0.6667, 0.4828], ["Ga", 0.8333, 0.1667, 0.4828], ["N", 0.1667, 0.6667, 0.4693], ["N", 0.3333, 1.0, 0.4693], ["N", 0.1667, 0.1667, 0.4693], ["N", 0.3333, 0.5, 0.4693], ["N", 0.5, 0.8333, 0.4693], ["N", 0.5, 0.3333, 0.4693], ["N", 0.6667, 0.6667, 0.4693], ["N", 0.8333, 1.0, 0.4693], ["N", 0.6667, 0.1667, 0.4693], ["N", 0.8333, 0.5, 0.4693], ["N", 0.0, 0.8333, 0.4693], ["N", 1.0, 0.3333, 0.4693], ["Ga", 0.1667, 0.6667, 0.428], ["Ga", 0.3333, 1.0, 0.428], ["Ga", 0.1667, 0.1667, 0.428], ["Ga", 0.3333, 0.5, 0.428], ["Ga", 0.5, 0.8333, 0.428], ["Ga", 0.5, 0.3333, 0.428], ["Ga", 0.6667, 0.6667, 0.428], ["Ga", 0.8333, 1.0, 0.428], ["Ga", 0.6667, 0.1667, 0.428], ["Ga", 0.8333, 0.5, 0.428], ["Ga", 0.0, 0.8333, 0.428], ["Ga", 1.0, 0.3333, 0.428], ["N", 0.0, 0.5, 0.4145], ["N", 0.1667, 0.8333, 0.4145], ["N", 0.0, 0.0, 0.4145], ["N", 0.1667, 0.3333, 0.4145], ["N", 0.3333, 0.6667, 0.4145], ["N", 0.3333, 0.1667, 0.4145], ["N", 0.5, 0.5, 0.4145], ["N", 0.6667, 0.8333, 0.4145], ["N", 0.5, 0.0, 0.4145], ["N", 0.6667, 0.3333, 0.4145], ["N", 0.8333, 0.6667, 0.4145], ["N", 0.8333, 0.1667, 0.4145], ["Ga", 0.0, 0.5, 0.3732], ["Ga", 0.1667, 0.8333, 0.3732], ["Ga", 0.0, 0.0, 0.3732], ["Ga", 0.1667, 0.3333, 0.3732], ["Ga", 0.3333, 0.6667, 0.3732], ["Ga", 0.3333, 0.1667, 0.3732], ["Ga", 0.5, 0.5, 0.3732], ["Ga", 0.6667, 0.8333, 0.3732], ["Ga", 0.5, 0.0, 0.3732], ["Ga", 0.6667, 0.3333, 0.3732], ["Ga", 0.8333, 0.6667, 0.3732], ["Ga", 0.8333, 0.1667, 0.3732], ["N", 0.1667, 0.6667, 0.3596], ["N", 0.3333, 1.0, 0.3596], ["N", 0.1667, 0.1667, 0.3596], ["N", 0.3333, 0.5, 0.3596], ["N", 0.5, 0.8333, 0.3596], ["N", 0.5, 0.3333, 0.3596], ["N", 0.6667, 0.6667, 0.3596], ["N", 0.8333, 1.0, 0.3596], ["N", 0.6667, 0.1667, 0.3596], ["N", 0.8333, 0.5, 0.3596], ["N", 0.0, 0.8333, 0.3596], ["N", 1.0, 0.3333, 0.3596], ["H", 0.3333, 1.0, 0.3381], ["H", 0.1667, 0.1667, 0.3381], ["H", 0.3333, 0.5, 0.3381], ["H", 0.5, 0.8333, 0.3381], ["H", 0.6667, 0.6667, 0.3381], ["H", 0.6667, 0.1667, 0.3381], ["H", 0.8333, 0.5, 0.3381], ["H", 0.0, 0.8333, 0.3381], ["H", 1.0, 0.3333, 0.3381], ["Ga", 0.0031, 0.5072, 0.9978], ["Ga", 0.1728, 0.8349, 0.9998], ["Ga", 0.9992, 0.0009, 0.9989], ["Ga", 0.1687, 0.3345, 0.9994], ["Ga", 0.3362, 0.6668, 0.9999], ["Ga", 0.3317, 0.1691, 0.0013], ["Ga", 0.5019, 0.4998, 0.9969], ["Ga", 0.6782, 0.8314, 0.0008], ["Ga", 0.5048, 0.0068, 0.0016], ["Ga", 0.6668, 0.338, 0.0012], ["Ga", 0.8361, 0.6685, 0.0102], ["Ga", 0.8366, 0.1664, 0.0002], ["N", 0.1708, 0.6695, 0.0139], ["N", 0.3356, 0.0027, 0.0138], ["N", 0.1654, 0.1668, 0.0142], ["N", 0.3374, 0.5011, 0.0126], ["N", 0.5072, 0.837, 0.0118], ["N", 0.4986, 0.3346, 0.0133], ["N", 0.6648, 0.6609, 0.0154], ["N", 0.8369, 0.0015, 0.0143], ["N", 0.6705, 0.1711, 0.0143], ["N", 0.8369, 0.5011, 0.0146], ["N", 0.0058, 0.8361, 0.0132], ["N", 0.0023, 0.3389, 0.0119], ["Ga", 0.1671, 0.6666, 0.0547], ["Ga", 0.3338, 0.0007, 0.0552], ["Ga", 0.1664, 0.1671, 0.0549], ["Ga", 0.334, 0.4997, 0.0542], ["Ga", 0.5008, 0.8336, 0.0544], ["Ga", 0.4996, 0.3341, 0.0547], ["Ga", 0.6634, 0.6653, 0.0564], ["Ga", 0.8342, 0.0006, 0.0551], ["Ga", 0.6676, 0.1671, 0.0552], ["Ga", 0.8342, 0.4975, 0.0561], ["Ga", 0.0037, 0.8369, 0.0558], ["Ga", 0.0008, 0.3344, 0.054], ["N", 0.0, 0.5, 0.0684], ["N", 0.1667, 0.8333, 0.0684], ["N", 0.0, 0.0, 0.0684], ["N", 0.1667, 0.3333, 0.0684], ["N", 0.3333, 0.6667, 0.0684], ["N", 0.3333, 0.1667, 0.0684], ["N", 0.5, 0.5, 0.0684], ["N", 0.6667, 0.8333, 0.0684], ["N", 0.5, 0.0, 0.0684], ["N", 0.6667, 0.3333, 0.0684], ["N", 0.8333, 0.6667, 0.0684], ["N", 0.8333, 0.1667, 0.0684], ["Ga", 0.0, 0.5, 0.1097], ["Ga", 0.1667, 0.8333, 0.1097], ["Ga", 0.0, 0.0, 0.1097], ["Ga", 0.1667, 0.3333, 0.1097], ["Ga", 0.3333, 0.6667, 0.1097], ["Ga", 0.3333, 0.1667, 0.1097], ["Ga", 0.5, 0.5, 0.1097], ["Ga", 0.6667, 0.8333, 0.1097], ["Ga", 0.5, 0.0, 0.1097], ["Ga", 0.6667, 0.3333, 0.1097], ["Ga", 0.8333, 0.6667, 0.1097], ["Ga", 0.8333, 0.1667, 0.1097], ["N", 0.1667, 0.6667, 0.1232], ["N", 0.3333, 1.0, 0.1232], ["N", 0.1667, 0.1667, 0.1232], ["N", 0.3333, 0.5, 0.1232], ["N", 0.5, 0.8333, 0.1232], ["N", 0.5, 0.3333, 0.1232], ["N", 0.6667, 0.6667, 0.1232], ["N", 0.8333, 1.0, 0.1232], ["N", 0.6667, 0.1667, 0.1232], ["N", 0.8333, 0.5, 0.1232], ["N", 0.0, 0.8333, 0.1232], ["N", 1.0, 0.3333, 0.1232], ["Ga", 0.1667, 0.6667, 0.1645], ["Ga", 0.3333, 1.0, 0.1645], ["Ga", 0.1667, 0.1667, 0.1645], ["Ga", 0.3333, 0.5, 0.1645], ["Ga", 0.5, 0.8333, 0.1645], ["Ga", 0.5, 0.3333, 0.1645], ["Ga", 0.6667, 0.6667, 0.1645], ["Ga", 0.8333, 1.0, 0.1645], ["Ga", 0.6667, 0.1667, 0.1645], ["Ga", 0.8333, 0.5, 0.1645], ["Ga", 0.0, 0.8333, 0.1645], ["Ga", 1.0, 0.3333, 0.1645], ["N", 0.0, 0.5, 0.1781], ["N", 0.1667, 0.8333, 0.1781], ["N", 0.0, 0.0, 0.1781], ["N", 0.1667, 0.3333, 0.1781], ["N", 0.3333, 0.6667, 0.1781], ["N", 0.3333, 0.1667, 0.1781], ["N", 0.5, 0.5, 0.1781], ["N", 0.6667, 0.8333, 0.1781], ["N", 0.5, 0.0, 0.1781], ["N", 0.6667, 0.3333, 0.1781], ["N", 0.8333, 0.6667, 0.1781], ["N", 0.8333, 0.1667, 0.1781], ["Ga", 0.0, 0.5, 0.2194], ["Ga", 0.1667, 0.8333, 0.2194], ["Ga", 0.0, 0.0, 0.2194], ["Ga", 0.1667, 0.3333, 0.2194], ["Ga", 0.3333, 0.6667, 0.2194], ["Ga", 0.3333, 0.1667, 0.2194], ["Ga", 0.5, 0.5, 0.2194], ["Ga", 0.6667, 0.8333, 0.2194], ["Ga", 0.5, 0.0, 0.2194], ["Ga", 0.6667, 0.3333, 0.2194], ["Ga", 0.8333, 0.6667, 0.2194], ["Ga", 0.8333, 0.1667, 0.2194], ["N", 0.1667, 0.6667, 0.2329], ["N", 0.3333, 1.0, 0.2329], ["N", 0.1667, 0.1667, 0.2329], ["N", 0.3333, 0.5, 0.2329], ["N", 0.5, 0.8333, 0.2329], ["N", 0.5, 0.3333, 0.2329], ["N", 0.6667, 0.6667, 0.2329], ["N", 0.8333, 1.0, 0.2329], ["N", 0.6667, 0.1667, 0.2329], ["N", 0.8333, 0.5, 0.2329], ["N", 0.0, 0.8333, 0.2329], ["N", 1.0, 0.3333, 0.2329], ["H", 0.3333, 1.0, 0.2545], ["H", 0.1667, 0.1667, 0.2545], ["H", 0.3333, 0.5, 0.2545], ["H", 0.5, 0.8333, 0.2545], ["H", 0.6667, 0.6667, 0.2545], ["H", 0.6667, 0.1667, 0.2545], ["H", 0.8333, 0.5, 0.2545], ["H", 0.0, 0.8333, 0.2545], ["H", 1.0, 0.3333, 0.2545], ["O", 0.6817, 0.8363, 0.6307], ["Nd", 0.6746, 0.8977, 0.7265], ["O", 0.201, 0.6734, 0.911], ["O", 0.0093, 0.0019, 0.9609], ["O", 0.3708, 0.0475, 0.8554], ["O", 0.7194, 0.2102, 0.916], ["O", 0.4398, 0.3603, 0.8884], ["O", 0.9911, 0.4886, 0.6318], ["O", 0.3288, 0.1992, 0.6306], ["O", 0.5382, 0.7398, 0.763], ["O", 0.4598, 0.8914, 0.8936], ["O", 0.51, 0.0461, 0.9609], ["O", 0.5406, 0.7051, 0.6824], ["Al", 0.3046, 0.9127, 0.8835], ["Nd", 0.5214, 0.1867, 0.8187], ["Nd", 0.9145, 0.1768, 0.9089], ["O", 0.2728, 0.8272, 0.6772], ["O", 0.6876, 0.6716, 0.7276], ["Al", 0.3045, 0.8703, 0.7124], ["O", 0.6391, 0.3615, 0.7834], ["O", 0.3059, 0.1443, 0.9614], ["Nd", 0.5694, 0.8521, 0.9387], ["O", 0.3046, 0.6982, 0.8013], ["O", 0.8044, 0.1472, 0.962], ["Al", 0.1632, 0.1639, 0.6432], ["Nd", 0.5624, 0.823, 0.8091], ["Al", 0.8324, 0.9871, 0.6446], ["Nd", 0.2922, 0.6119, 0.7576], ["O", 0.3809, 0.7173, 0.6323], ["O", 0.2168, 0.8491, 0.9604], ["O", 0.737, 0.344, 0.6733], ["Al", 0.6222, 0.9459, 0.8757], ["Al", 0.9802, 0.0326, 0.8229], ["O", 0.8402, 0.7761, 0.9058], ["Al", 0.8192, 0.2636, 0.8446], ["O", 0.3993, 0.4846, 0.7266], ["O", 0.3422, 0.9935, 0.7873], ["Nd", 0.9468, 0.3202, 0.6644], ["O", 0.855, 0.0044, 0.6814], ["Al", 0.5223, 0.6945, 0.6462], ["O", 0.2839, 0.5172, 0.8723], ["Nd", 0.1705, 0.4735, 0.8313], ["O", 0.6852, 0.348, 0.963], ["Al", 0.9472, 0.8493, 0.8759], ["O", 0.6043, 0.6268, 0.8147], ["O", 0.9214, 0.7156, 0.7617], ["Nd", 0.2344, 0.1603, 0.8672], ["Al", 0.0008, 0.9992, 0.6975], ["O", 0.3844, 0.2876, 0.8259], ["Nd", 0.8763, 0.4981, 0.7903], ["O", 0.4757, 0.67, 0.9078], ["Al", 0.2639, 0.2762, 0.8002], ["Nd", 0.3069, 0.2385, 0.7202], ["O", 0.1489, 0.1304, 0.679], ["Nd", 0.5464, 0.5143, 0.7744], ["O", 0.9605, 0.339, 0.8684], ["O", 0.5575, 0.294, 0.726], ["O", 0.5882, 0.4702, 0.6857], ["O", 0.7057, 0.7992, 0.9642], ["Al", 0.3426, 0.0177, 0.9471], ["O", 0.836, 0.0028, 0.802], ["O", 0.0232, 0.4809, 0.7563], ["O", 0.4806, 0.0094, 0.631], ["Nd", 0.5957, 0.3878, 0.6431], ["Al", 0.1831, 0.6785, 0.9472], ["O", 0.17, 0.7299, 0.7312], ["Al", 0.5432, 0.5805, 0.7045], ["O", 0.1794, 0.8171, 0.6282], ["O", 0.1208, 0.8755, 0.8776], ["O", 0.5043, 0.5393, 0.6306], ["O", 0.0509, 0.0621, 0.7315], ["O", 0.1475, 0.1887, 0.9122], ["Al", 0.3423, 0.8554, 0.644], ["O", 0.8624, 0.6977, 0.854], ["O", 0.2697, 0.7567, 0.8605], ["Nd", 0.351, 0.4459, 0.9233], ["O", 0.5927, 0.8008, 0.856], ["Al", 0.0223, 0.5616, 0.7251], ["O", 0.3277, 0.6681, 0.9611], ["O", 0.1738, 0.31, 0.9612], ["O", 0.8055, 0.6087, 0.6314], ["O", 0.047, 0.5148, 0.6911], ["Nd", 0.5249, 0.1041, 0.7524], ["Al", 0.794, 0.1244, 0.7874], ["Nd", 0.0104, 0.6784, 0.6622], ["O", 0.3498, 0.0426, 0.9113], ["O", 0.9977, 0.0094, 0.6305], ["Al", 0.3411, 0.6891, 0.887], ["O", 0.0164, 0.5641, 0.9609], ["Al", 0.8579, 0.7017, 0.7276], ["O", 0.0769, 0.9558, 0.8104], ["Nd", 0.5848, 0.2621, 0.8899], ["O", 0.1376, 0.3037, 0.633], ["O", 0.6835, 0.101, 0.8566], ["Nd", 0.7663, 0.6273, 0.9405], ["Nd", 0.9576, 0.5726, 0.8755], ["O", 0.9559, 0.8194, 0.6996], ["O", 0.1142, 0.2151, 0.8222], ["O", 0.4708, 0.9022, 0.724], ["Nd", 0.1256, 0.9489, 0.7627], ["O", 0.7441, 0.494, 0.9014], ["O", 0.6139, 0.0555, 0.7962], ["Nd", 0.2013, 0.8327, 0.8226], ["O", 0.9683, 0.0057, 0.8604], ["O", 0.8754, 0.2798, 0.8085], ["Al", 0.6888, 0.4024, 0.7036], ["O", 0.7307, 0.3614, 0.8468], ["Nd", 0.6243, 0.6087, 0.863], ["Al", 0.1526, 0.1488, 0.9482], ["O", 0.3018, 0.4473, 0.7902], ["O", 0.5241, 0.506, 0.9585], ["O", 0.7595, 0.1047, 0.7502], ["O", 0.7354, 0.9699, 0.9038], ["O", 0.3051, 0.0211, 0.7247], ["O", 0.2937, 0.2149, 0.7681], ["Al", 0.6857, 0.2002, 0.9516], ["O", 0.8503, 0.5424, 0.717], ["O", 0.823, 0.1315, 0.6309], ["O", 0.0283, 0.5806, 0.8278]]}, "structure_after_r2scan": {"lattice_angstrom": [[9.567, 5.524, 0.0], [-9.567, 5.524, 0.0], [0.0, 0.0, 47.351]], "sites_fractional": [["Ga", 0.9993, 0.4982, 0.5935], ["Ga", 0.1629, 0.8305, 0.5909], ["Ga", 0.9971, 0.9967, 0.5915], ["Ga", 0.159, 0.3298, 0.5953], ["Ga", 0.3327, 0.6701, 0.5938], ["Ga", 0.3289, 0.1647, 0.5934], ["Ga", 0.4949, 0.5093, 0.5926], ["Ga", 0.6655, 0.8335, 0.5915], ["Ga", 0.4951, 0.9994, 0.5941], ["Ga", 0.6706, 0.334, 0.5824], ["Ga", 0.8252, 0.6586, 0.5949], ["Ga", 0.8317, 0.162, 0.593], ["N", 0.1658, 0.6632, 0.5787], ["N", 0.3303, 0.0017, 0.5785], ["N", 0.1639, 0.1662, 0.579], ["N", 0.3247, 0.4985, 0.5801], ["N", 0.4995, 0.835, 0.5789], ["N", 0.501, 0.3379, 0.5807], ["N", 0.6654, 0.6669, 0.5786], ["N", 0.8316, 0.9976, 0.5782], ["N", 0.6643, 0.1628, 0.579], ["N", 0.8365, 0.5016, 0.5775], ["N", 0.9923, 0.8269, 0.5797], ["N", 0.9955, 0.3299, 0.5794], ["Ga", 0.1672, 0.6658, 0.5379], ["Ga", 0.333, 0.0003, 0.5379], ["Ga", 0.1659, 0.1671, 0.5381], ["Ga", 0.3307, 0.4997, 0.5385], ["Ga", 0.4996, 0.8331, 0.538], ["Ga", 0.497, 0.3339, 0.5374], ["Ga", 0.6674, 0.6672, 0.5379], ["Ga", 0.8332, 0.9994, 0.5375], ["Ga", 0.6663, 0.1626, 0.537], ["Ga", 0.8374, 0.5038, 0.5366], ["Ga", 0.9987, 0.8324, 0.5382], ["Ga", 0.0001, 0.3331, 0.5385], ["N", 0.0, 0.5, 0.5242], ["N", 0.1667, 0.8333, 0.5242], ["N", 0.0, 0.0, 0.5242], ["N", 0.1667, 0.3333, 0.5242], ["N", 0.3333, 0.6667, 0.5242], ["N", 0.3333, 0.1667, 0.5242], ["N", 0.5, 0.5, 0.5242], ["N", 0.6667, 0.8333, 0.5242], ["N", 0.5, 0.0, 0.5242], ["N", 0.6667, 0.3333, 0.5242], ["N", 0.8333, 0.6667, 0.5242], ["N", 0.8333, 0.1667, 0.5242], ["Ga", 0.0, 0.5, 0.4828], ["Ga", 0.1667, 0.8333, 0.4828], ["Ga", 0.0, 0.0, 0.4828], ["Ga", 0.1667, 0.3333, 0.4828], ["Ga", 0.3333, 0.6667, 0.4828], ["Ga", 0.3333, 0.1667, 0.4828], ["Ga", 0.5, 0.5, 0.4828], ["Ga", 0.6667, 0.8333, 0.4828], ["Ga", 0.5, 0.0, 0.4828], ["Ga", 0.6667, 0.3333, 0.4828], ["Ga", 0.8333, 0.6667, 0.4828], ["Ga", 0.8333, 0.1667, 0.4828], ["N", 0.1667, 0.6667, 0.4693], ["N", 0.3333, 1.0, 0.4693], ["N", 0.1667, 0.1667, 0.4693], ["N", 0.3333, 0.5, 0.4693], ["N", 0.5, 0.8333, 0.4693], ["N", 0.5, 0.3333, 0.4693], ["N", 0.6667, 0.6667, 0.4693], ["N", 0.8333, 1.0, 0.4693], ["N", 0.6667, 0.1667, 0.4693], ["N", 0.8333, 0.5, 0.4693], ["N", 0.0, 0.8333, 0.4693], ["N", 1.0, 0.3333, 0.4693], ["Ga", 0.1667, 0.6667, 0.428], ["Ga", 0.3333, 1.0, 0.428], ["Ga", 0.1667, 0.1667, 0.428], ["Ga", 0.3333, 0.5, 0.428], ["Ga", 0.5, 0.8333, 0.428], ["Ga", 0.5, 0.3333, 0.428], ["Ga", 0.6667, 0.6667, 0.428], ["Ga", 0.8333, 1.0, 0.428], ["Ga", 0.6667, 0.1667, 0.428], ["Ga", 0.8333, 0.5, 0.428], ["Ga", 0.0, 0.8333, 0.428], ["Ga", 1.0, 0.3333, 0.428], ["N", 0.0, 0.5, 0.4145], ["N", 0.1667, 0.8333, 0.4145], ["N", 0.0, 0.0, 0.4145], ["N", 0.1667, 0.3333, 0.4145], ["N", 0.3333, 0.6667, 0.4145], ["N", 0.3333, 0.1667, 0.4145], ["N", 0.5, 0.5, 0.4145], ["N", 0.6667, 0.8333, 0.4145], ["N", 0.5, 0.0, 0.4145], ["N", 0.6667, 0.3333, 0.4145], ["N", 0.8333, 0.6667, 0.4145], ["N", 0.8333, 0.1667, 0.4145], ["Ga", 0.0, 0.5, 0.3732], ["Ga", 0.1667, 0.8333, 0.3732], ["Ga", 0.0, 0.0, 0.3732], ["Ga", 0.1667, 0.3333, 0.3732], ["Ga", 0.3333, 0.6667, 0.3732], ["Ga", 0.3333, 0.1667, 0.3732], ["Ga", 0.5, 0.5, 0.3732], ["Ga", 0.6667, 0.8333, 0.3732], ["Ga", 0.5, 0.0, 0.3732], ["Ga", 0.6667, 0.3333, 0.3732], ["Ga", 0.8333, 0.6667, 0.3732], ["Ga", 0.8333, 0.1667, 0.3732], ["N", 0.1667, 0.6667, 0.3596], ["N", 0.3333, 1.0, 0.3596], ["N", 0.1667, 0.1667, 0.3596], ["N", 0.3333, 0.5, 0.3596], ["N", 0.5, 0.8333, 0.3596], ["N", 0.5, 0.3333, 0.3596], ["N", 0.6667, 0.6667, 0.3596], ["N", 0.8333, 1.0, 0.3596], ["N", 0.6667, 0.1667, 0.3596], ["N", 0.8333, 0.5, 0.3596], ["N", 0.0, 0.8333, 0.3596], ["N", 1.0, 0.3333, 0.3596], ["H", 0.3333, 1.0, 0.3381], ["H", 0.1667, 0.1667, 0.3381], ["H", 0.3333, 0.5, 0.3381], ["H", 0.5, 0.8333, 0.3381], ["H", 0.6667, 0.6667, 0.3381], ["H", 0.6667, 0.1667, 0.3381], ["H", 0.8333, 0.5, 0.3381], ["H", 0.0, 0.8333, 0.3381], ["H", 1.0, 0.3333, 0.3381], ["Ga", 0.0048, 0.505, 0.9977], ["Ga", 0.1729, 0.8323, 0.9989], ["Ga", 0.0002, 0.0032, 0.9988], ["Ga", 0.1686, 0.3351, 0.9997], ["Ga", 0.3378, 0.6676, 0.0005], ["Ga", 0.3291, 0.1687, 0.0005], ["Ga", 0.4961, 0.497, 0.9962], ["Ga", 0.6773, 0.8311, 1.0], ["Ga", 0.5047, 0.0089, 0.0004], ["Ga", 0.6667, 0.3381, 0.0003], ["Ga", 0.8363, 0.6683, 0.0089], ["Ga", 0.8335, 0.1639, 0.9992], ["N", 0.1711, 0.6691, 0.0141], ["N", 0.3344, 0.002, 0.0132], ["N", 0.1656, 0.1679, 0.0147], ["N", 0.3364, 0.5014, 0.0135], ["N", 0.5082, 0.8398, 0.0119], ["N", 0.4978, 0.3338, 0.0129], ["N", 0.6642, 0.6595, 0.0147], ["N", 0.8357, 0.0003, 0.0142], ["N", 0.6692, 0.1717, 0.0142], ["N", 0.8377, 0.5012, 0.0141], ["N", 0.0065, 0.8361, 0.0126], ["N", 1.0, 0.3355, 0.0121], ["Ga", 0.1671, 0.6667, 0.0546], ["Ga", 0.3338, 0.0007, 0.0545], ["Ga", 0.1666, 0.1673, 0.0549], ["Ga", 0.3338, 0.4997, 0.0543], ["Ga", 0.5011, 0.8345, 0.054], ["Ga", 0.4993, 0.3339, 0.0541], ["Ga", 0.6633, 0.665, 0.0556], ["Ga", 0.8339, 0.0006, 0.0547], ["Ga", 0.6672, 0.1671, 0.0548], ["Ga", 0.8342, 0.4976, 0.0555], ["Ga", 0.0039, 0.8369, 0.0551], ["Ga", 0.0001, 0.3336, 0.0537], ["N", 0.0, 0.5, 0.0684], ["N", 0.1667, 0.8333, 0.0684], ["N", 0.0, 0.0, 0.0684], ["N", 0.1667, 0.3333, 0.0684], ["N", 0.3333, 0.6667, 0.0684], ["N", 0.3333, 0.1667, 0.0684], ["N", 0.5, 0.5, 0.0684], ["N", 0.6667, 0.8333, 0.0684], ["N", 0.5, 0.0, 0.0684], ["N", 0.6667, 0.3333, 0.0684], ["N", 0.8333, 0.6667, 0.0684], ["N", 0.8333, 0.1667, 0.0684], ["Ga", 0.0, 0.5, 0.1097], ["Ga", 0.1667, 0.8333, 0.1097], ["Ga", 0.0, 0.0, 0.1097], ["Ga", 0.1667, 0.3333, 0.1097], ["Ga", 0.3333, 0.6667, 0.1097], ["Ga", 0.3333, 0.1667, 0.1097], ["Ga", 0.5, 0.5, 0.1097], ["Ga", 0.6667, 0.8333, 0.1097], ["Ga", 0.5, 0.0, 0.1097], ["Ga", 0.6667, 0.3333, 0.1097], ["Ga", 0.8333, 0.6667, 0.1097], ["Ga", 0.8333, 0.1667, 0.1097], ["N", 0.1667, 0.6667, 0.1232], ["N", 0.3333, 1.0, 0.1232], ["N", 0.1667, 0.1667, 0.1232], ["N", 0.3333, 0.5, 0.1232], ["N", 0.5, 0.8333, 0.1232], ["N", 0.5, 0.3333, 0.1232], ["N", 0.6667, 0.6667, 0.1232], ["N", 0.8333, 1.0, 0.1232], ["N", 0.6667, 0.1667, 0.1232], ["N", 0.8333, 0.5, 0.1232], ["N", 0.0, 0.8333, 0.1232], ["N", 1.0, 0.3333, 0.1232], ["Ga", 0.1667, 0.6667, 0.1645], ["Ga", 0.3333, 1.0, 0.1645], ["Ga", 0.1667, 0.1667, 0.1645], ["Ga", 0.3333, 0.5, 0.1645], ["Ga", 0.5, 0.8333, 0.1645], ["Ga", 0.5, 0.3333, 0.1645], ["Ga", 0.6667, 0.6667, 0.1645], ["Ga", 0.8333, 1.0, 0.1645], ["Ga", 0.6667, 0.1667, 0.1645], ["Ga", 0.8333, 0.5, 0.1645], ["Ga", 0.0, 0.8333, 0.1645], ["Ga", 1.0, 0.3333, 0.1645], ["N", 0.0, 0.5, 0.1781], ["N", 0.1667, 0.8333, 0.1781], ["N", 0.0, 0.0, 0.1781], ["N", 0.1667, 0.3333, 0.1781], ["N", 0.3333, 0.6667, 0.1781], ["N", 0.3333, 0.1667, 0.1781], ["N", 0.5, 0.5, 0.1781], ["N", 0.6667, 0.8333, 0.1781], ["N", 0.5, 0.0, 0.1781], ["N", 0.6667, 0.3333, 0.1781], ["N", 0.8333, 0.6667, 0.1781], ["N", 0.8333, 0.1667, 0.1781], ["Ga", 0.0, 0.5, 0.2194], ["Ga", 0.1667, 0.8333, 0.2194], ["Ga", 0.0, 0.0, 0.2194], ["Ga", 0.1667, 0.3333, 0.2194], ["Ga", 0.3333, 0.6667, 0.2194], ["Ga", 0.3333, 0.1667, 0.2194], ["Ga", 0.5, 0.5, 0.2194], ["Ga", 0.6667, 0.8333, 0.2194], ["Ga", 0.5, 0.0, 0.2194], ["Ga", 0.6667, 0.3333, 0.2194], ["Ga", 0.8333, 0.6667, 0.2194], ["Ga", 0.8333, 0.1667, 0.2194], ["N", 0.1667, 0.6667, 0.2329], ["N", 0.3333, 1.0, 0.2329], ["N", 0.1667, 0.1667, 0.2329], ["N", 0.3333, 0.5, 0.2329], ["N", 0.5, 0.8333, 0.2329], ["N", 0.5, 0.3333, 0.2329], ["N", 0.6667, 0.6667, 0.2329], ["N", 0.8333, 1.0, 0.2329], ["N", 0.6667, 0.1667, 0.2329], ["N", 0.8333, 0.5, 0.2329], ["N", 0.0, 0.8333, 0.2329], ["N", 1.0, 0.3333, 0.2329], ["H", 0.3333, 1.0, 0.2545], ["H", 0.1667, 0.1667, 0.2545], ["H", 0.3333, 0.5, 0.2545], ["H", 0.5, 0.8333, 0.2545], ["H", 0.6667, 0.6667, 0.2545], ["H", 0.6667, 0.1667, 0.2545], ["H", 0.8333, 0.5, 0.2545], ["H", 0.0, 0.8333, 0.2545], ["H", 1.0, 0.3333, 0.2545], ["O", 0.6745, 0.8325, 0.6315], ["Nd", 0.65, 0.8858, 0.7278], ["O", 0.2264, 0.64, 0.912], ["O", 0.005, 0.0126, 0.9613], ["O", 0.3884, 0.0837, 0.8578], ["O", 0.7172, 0.2225, 0.9136], ["O", 0.4059, 0.358, 0.8891], ["O", 0.9823, 0.4847, 0.6315], ["O", 0.3246, 0.1982, 0.6313], ["O", 0.5201, 0.7378, 0.7639], ["O", 0.4544, 0.9065, 0.8961], ["O", 0.5057, 0.0481, 0.9598], ["O", 0.5278, 0.6979, 0.6836], ["Al", 0.3042, 0.9344, 0.8822], ["Nd", 0.4997, 0.2023, 0.8167], ["Nd", 0.9002, 0.1734, 0.8987], ["O", 0.2551, 0.8237, 0.6777], ["O", 0.6785, 0.6735, 0.7285], ["Al", 0.2824, 0.8618, 0.7134], ["O", 0.6272, 0.3847, 0.7843], ["O", 0.2937, 0.1387, 0.9615], ["Nd", 0.5613, 0.8529, 0.9383], ["O", 0.2865, 0.7075, 0.8023], ["O", 0.7906, 0.1391, 0.9618], ["Al", 0.1582, 0.161, 0.6447], ["Nd", 0.5395, 0.823, 0.8098], ["Al", 0.8256, 0.9834, 0.6455], ["Nd", 0.2745, 0.6153, 0.7589], ["O", 0.3712, 0.7121, 0.633], ["O", 0.2185, 0.8421, 0.9595], ["O", 0.7259, 0.339, 0.6737], ["Al", 0.6114, 0.9495, 0.8769], ["Al", 0.9579, 0.0391, 0.8256], ["O", 0.9057, 0.7732, 0.9099], ["Al", 0.8033, 0.269, 0.8439], ["O", 0.3878, 0.477, 0.7284], ["O", 0.3216, 0.0022, 0.7894], ["Nd", 0.9318, 0.3184, 0.6632], ["O", 0.8473, 0.9997, 0.682], ["Al", 0.5139, 0.6917, 0.6474], ["O", 0.304, 0.5378, 0.8665], ["Nd", 0.1512, 0.4885, 0.8314], ["O", 0.6851, 0.3509, 0.9621], ["Al", 0.9437, 0.8608, 0.8772], ["O", 0.5711, 0.6325, 0.8162], ["O", 0.9201, 0.721, 0.7615], ["Nd", 0.2202, 0.1703, 0.866], ["Al", 0.991, 0.9904, 0.698], ["O", 0.3652, 0.3031, 0.8254], ["Nd", 0.8648, 0.5017, 0.7869], ["O", 0.5012, 0.671, 0.9078], ["Al", 0.235, 0.2824, 0.801], ["Nd", 0.2938, 0.2298, 0.7222], ["O", 0.1436, 0.1243, 0.6803], ["Nd", 0.5168, 0.5147, 0.7768], ["O", 0.9532, 0.3629, 0.8652], ["O", 0.5383, 0.269, 0.7257], ["O", 0.5739, 0.4609, 0.6879], ["O", 0.697, 0.7961, 0.9633], ["Al", 0.3341, 0.0153, 0.9469], ["O", 0.8111, 0.0054, 0.8052], ["O", 0.0091, 0.4704, 0.7561], ["O", 0.4699, 0.0001, 0.6316], ["Nd", 0.5854, 0.3904, 0.6453], ["Al", 0.1896, 0.6705, 0.9459], ["O", 0.1546, 0.7134, 0.7308], ["Al", 0.531, 0.5748, 0.7064], ["O", 0.1671, 0.8088, 0.6285], ["O", 0.1264, 0.9103, 0.8715], ["O", 0.4969, 0.5382, 0.6311], ["O", 0.0339, 0.0531, 0.7319], ["O", 0.1282, 0.2014, 0.9116], ["Al", 0.3291, 0.8487, 0.6449], ["O", 0.8255, 0.7158, 0.8563], ["O", 0.2597, 0.7743, 0.8624], ["Nd", 0.3242, 0.4617, 0.9229], ["O", 0.5274, 0.7921, 0.8582], ["Al", 0.006, 0.5489, 0.725], ["O", 0.3365, 0.6709, 0.9619], ["O", 0.1799, 0.319, 0.9618], ["O", 0.796, 0.5997, 0.6316], ["O", 0.0284, 0.5085, 0.6904], ["Nd", 0.4981, 0.0819, 0.7537], ["Al", 0.7666, 0.1219, 0.7891], ["Nd", 0.0021, 0.6727, 0.6631], ["O", 0.3334, 0.0482, 0.9117], ["O", 0.9921, 0.0074, 0.6311], ["Al", 0.3574, 0.708, 0.8821], ["O", 0.0271, 0.5549, 0.9608], ["Al", 0.8474, 0.6975, 0.728], ["O", 0.0584, 0.9669, 0.813], ["Nd", 0.5525, 0.2598, 0.8918], ["O", 0.1301, 0.2987, 0.6337], ["O", 0.7164, 0.1025, 0.8586], ["Nd", 0.7343, 0.6247, 0.9376], ["Nd", 0.8929, 0.5673, 0.8724], ["O", 0.9451, 0.8077, 0.6985], ["O", 0.0914, 0.2239, 0.8248], ["O", 0.4465, 0.8897, 0.7252], ["Nd", 0.1086, 0.9575, 0.7657], ["O", 0.6886, 0.498, 0.8981], ["O", 0.5892, 0.0585, 0.7991], ["Nd", 0.1778, 0.8356, 0.8241], ["O", 0.9531, 0.0199, 0.864], ["O", 0.8481, 0.2862, 0.8074], ["Al", 0.6724, 0.388, 0.705], ["O", 0.6967, 0.346, 0.8499], ["Nd", 0.5597, 0.5867, 0.8634], ["Al", 0.1443, 0.1563, 0.9468], ["O", 0.2712, 0.4513, 0.7909], ["O", 0.4991, 0.4967, 0.9579], ["O", 0.7259, 0.0879, 0.7524], ["O", 0.7234, 0.9571, 0.9038], ["O", 0.28, 0.0078, 0.7276], ["O", 0.2645, 0.2175, 0.7694], ["Al", 0.6865, 0.204, 0.9492], ["O", 0.8319, 0.5307, 0.7191], ["O", 0.815, 0.1263, 0.631], ["O", 0.0002, 0.5966, 0.8264]]}, "definitions": "The barrier for holes is the channel's valence edge less the insulator's, and that for electrons is the insulator's conduction edge less the channel's. By our own rule, the glass's valence edge passes over one filled level for every 20 anions, which in oxides usually puts it 0.2 to 0.7 eV under the highest, and with nitrogen can put it further. Its conduction edge passes over up to as many empty levels that are spread over fewer than ten atoms.", "run_times": ["r²SCAN and HSE06 on the channel's crystal in our DFT code (4 atoms): 11 s on 16 vCPUs (Intel Xeon).", "melt, quench and vibrations of the glass with PET-MAD, 6 runs (105 atoms): 1,451 to 5,442 s each on 4 vCPUs (AMD EPYC, Intel Xeon).", "r²SCAN relaxation of the glass in our DFT code, 6 runs (105 atoms): 212 to 627 s each on 16 vCPUs (AMD EPYC, Intel Xeon).", "levels of the glass in our DFT code, once with HSE06 and twice with dielectric-dependent PBE0, 6 runs (105 atoms): 181 to 451 s each on 16 vCPUs (AMD EPYC).", "melt and quench of the insulator on the channel with PET-MAD, 10 runs (287 atoms): 630 to 2,578 s each on 16 vCPUs (AMD EPYC, Intel Xeon).", "r²SCAN relaxation of the stack in our DFT code, 10 runs (377 atoms): 400 to 928 s each on 16 vCPUs (AMD EPYC, Intel Xeon)."]}